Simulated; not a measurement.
{"formula": "W5B21", "space_group": "P6_3/m", "property": "formation and cohesive energy", "units": {"formation energy": "eV per atom", "cohesive energy": "eV per atom"}, "notes": ["These energies are for 0 K, without zero-point motion, and without spin–orbit coupling unless their method names it.", "The compound usually called WB₄ is really about WB₄.₂, with triangles of B in place of a third of the W on one site, at random. This is an ordered model of it. Stoichiometric WB₄, made under high pressure, is calculated apart.", "A method without structure_from relaxed the crystal itself. Its time sums all of its runs on this crystal, with any search of magnetic orders. A method with structure_from starts from that ground state, whose runs its time leaves out, and so does one with relaxed_again_from, which then relaxes the crystal by its own method. Runs on elements and free atoms, which many crystals share, are mostly left out too. Machines differ, so like runs' times can differ severalfold. K-points are counted before symmetry."], "calculated": {"the local density approximation": [{"method": "LDA", "program": "our DFT code", "notes": ["Its PAW files were made for PBE, and in tests two programs' LDA formation energies typically differed by 0.01 eV per atom, and by 0.02 in oxides."], "values": {"formation energy": -0.253}, "vCPU_hours": 1.8, "longest_run": "Our DFT code, LDA single point (104 atoms, 48 k-points, spin-polarised, light settings): 90 s on 16 vCPUs (Intel Xeon)"}], "GGAs": [{"method": "AM05", "program": "VASP 6.6.1", "values": {"formation energy": -0.256}}, {"method": "BLYP", "program": "our DFT code", "values": {"formation energy": -0.184}, "vCPU_hours": 1.4, "longest_run": "Our DFT code, BLYP single point (104 atoms, 48 k-points, spin-polarised, light settings): 55 s on 16 vCPUs (Intel Xeon)"}, {"method": "PBE", "program": "our DFT code", "values": {"formation energy": -0.232}, "vCPU_hours": 1.3, "longest_run": "Our DFT code, PBE single point (52 atoms, 96 k-points, spin-polarised, light settings): 75 s on 16 vCPUs (Intel Xeon)"}, {"method": "PBEsol", "program": "our DFT code", "values": {"formation energy": -0.251}, "vCPU_hours": 1.2, "longest_run": "Our DFT code, PBEsol single point (52 atoms, 96 k-points, spin-polarised, light settings): 42 s on 16 vCPUs (Intel Xeon)"}, {"method": "revPBE", "program": "our DFT code", "values": {"formation energy": -0.228}, "vCPU_hours": 1.4, "longest_run": "Our DFT code, revPBE single point (104 atoms, 48 k-points, spin-polarised, light settings): 72 s on 16 vCPUs (Intel Xeon)"}, {"method": "RPBE", "program": "our DFT code", "values": {"formation energy": -0.227}, "vCPU_hours": 1.3, "longest_run": "Our DFT code, RPBE single point (52 atoms, 96 k-points, spin-polarised, light settings): 39 s on 16 vCPUs (Intel Xeon)"}], "GGAs with dispersion forces": [{"method": "BEEF-vdW", "program": "VASP 6.6.1", "values": {"formation energy": -0.22}}, {"method": "optB86b-vdW", "program": "VASP 6.6.1", "values": {"formation energy": -0.223}}, {"method": "optB88-vdW", "program": "VASP 6.6.1", "values": {"formation energy": -0.204}}, {"method": "PBE+D3", "program": "our DFT code", "values": {"formation energy": -0.248}, "vCPU_hours": 1.2, "longest_run": "Our DFT code, PBE+D3 single point with band energies (52 atoms, 175 k-points, bands at 96 k-points): 43 s on 16 vCPUs (AMD EPYC)"}, {"method": "rev-vdW-DF2", "program": "VASP 6.6.1", "values": {"formation energy": -0.221}}, {"method": "revPBE+D3", "program": "our DFT code", "values": {"formation energy": -0.265}, "vCPU_hours": 1.6, "longest_run": "Our DFT code, revPBE+D3 single point (104 atoms, 48 k-points, spin-polarised, light settings): 74 s on 16 vCPUs (Intel Xeon)"}, {"method": "rVV10", "program": "VASP 6.6.1", "values": {"formation energy": -0.188}}, {"method": "vdW-DF-cx", "program": "VASP 6.6.1", "values": {"formation energy": -0.231}}, {"method": "vdW-DF2", "program": "VASP 6.6.1", "values": {"formation energy": -0.143}}, {"method": "vdW-DF3-opt2", "program": "VASP 6.6.1", "values": {"formation energy": -0.223}}], "meta-GGAs": [{"method": "LAK", "program": "VASP 6.6.1", "values": {"formation energy": -0.214}}, {"method": "MS2", "program": "VASP 6.6.1", "values": {"formation energy": -0.192}}, {"method": "revTPSS", "program": "VASP 6.6.1", "notes": ["In our tests this functional took one or more elements, which it isn't run on, to energies that seem too low by over 0.1 eV per atom. A compound could do the same."], "values": {"formation energy": -0.243}}, {"method": "r²SCAN", "program": "our DFT code", "values": {"formation energy": -0.228, "cohesive energy": 6.76}, "vCPU_hours": 1.4, "longest_run": "Our DFT code, r²SCAN single point with density of states (52 atoms, 80 k-points, 640-point k-mesh for the density of states): 79 s on 16 vCPUs (Intel Xeon)"}, {"method": "r²SCAN", "program": "VASP 6.6.1", "values": {"formation energy": -0.229, "cohesive energy": 6.74}}, {"method": "r²SCAN+D3", "program": "our DFT code", "values": {"formation energy": -0.236}, "vCPU_hours": 1.2, "longest_run": "Our DFT code, r²SCAN+D3 single point (52 atoms, 96 k-points, spin-polarised, light settings): 35 s on 16 vCPUs (AMD EPYC)"}, {"method": "r²SCAN+D4", "program": "our DFT code", "values": {"formation energy": -0.238}, "vCPU_hours": 1.3, "longest_run": "Our DFT code, r²SCAN+D4 single point (52 atoms, 96 k-points, spin-polarised, light settings): 39 s on 16 vCPUs (AMD EPYC)"}, {"method": "r²SCAN+rVV10", "program": "our DFT code", "values": {"formation energy": -0.227, "cohesive energy": 6.93}, "vCPU_hours": 1.4, "longest_run": "Our DFT code, r²SCAN+rVV10 single point (52 atoms, 96 k-points, spin-polarised, light settings): 42 s on 16 vCPUs (Intel Xeon)"}, {"method": "SCAN", "program": "VASP 6.6.1", "values": {"formation energy": -0.184}}, {"method": "r²SCAN+rVV10, corrected for spin–orbit coupling", "program": "our DFT code", "structure_from": "r²SCAN+rVV10", "spin_orbit_shift_from": {"formation energy": "r²SCAN+rVV10+SOC in our DFT code"}, "values": {"formation energy": -0.214}, "vCPU_hours": 0.4, "longest_run": "Our DFT code, r²SCAN+rVV10+SOC single point with density of states (52 atoms, 80 k-points, 640-point k-mesh for the density of states): 90 s on 16 vCPUs (AMD EPYC)"}, {"method": "r²SCAN, corrected for spin–orbit coupling", "program": "our DFT code", "structure_from": "r²SCAN", "spin_orbit_shift_from": {"formation energy": "r²SCAN+SOC in our DFT code"}, "values": {"formation energy": -0.215}, "vCPU_hours": 0.56, "longest_run": "Our DFT code, r²SCAN+SOC single point with density of states (52 atoms, 80 k-points, 640-point k-mesh for the density of states): 2.1 min on 16 vCPUs (AMD EPYC)"}], "hybrid functionals": [{"method": "B3LYP", "program": "our DFT code", "values": {"formation energy": -0.185}, "vCPU_hours": 13, "longest_run": "Our DFT code, B3LYP relaxation (52 atoms, 36 k-points, 6 steps): 19 min on 16 vCPUs (Intel Xeon)"}, {"method": "HSE06", "program": "our DFT code", "values": {"formation energy": -0.232}, "vCPU_hours": 8.6, "longest_run": "Our DFT code, HSE06 relaxation (52 atoms, 36 k-points, 5 steps): 14 min on 16 vCPUs (Intel Xeon)"}, {"method": "HSE06+D3", "program": "our DFT code", "values": {"formation energy": -0.24}, "vCPU_hours": 8.1, "longest_run": "Our DFT code, HSE06+D3 relaxation (52 atoms, 36 k-points, 6 steps): 15 min on 16 vCPUs (Intel Xeon)"}, {"method": "HSEsol", "program": "our DFT code", "values": {"formation energy": -0.243}, "vCPU_hours": 11, "longest_run": "Our DFT code, HSEsol relaxation (52 atoms, 36 k-points, 6 steps): 13 min on 16 vCPUs (AMD EPYC)"}, {"method": "PBE0", "program": "our DFT code", "values": {"formation energy": -0.229}, "vCPU_hours": 10, "longest_run": "Our DFT code, PBE0 relaxation (52 atoms, 36 k-points, 5 steps): 11 min on 16 vCPUs (AMD EPYC)"}, {"method": "r²SCAN0", "program": "our DFT code", "values": {"formation energy": -0.225}, "vCPU_hours": 11, "longest_run": "Our DFT code, r²SCAN0 relaxation (52 atoms, 36 k-points, 5 steps): 17 min on 16 vCPUs (Intel Xeon)"}, {"method": "r²SCANh", "program": "our DFT code", "values": {"formation energy": -0.227}, "vCPU_hours": 9.2, "longest_run": "Our DFT code, r²SCANh relaxation (52 atoms, 36 k-points, 6 steps): 13 min on 16 vCPUs (AMD EPYC)"}, {"method": "HSE06, corrected for spin–orbit coupling", "program": "our DFT code", "structure_from": "HSE06", "spin_orbit_shift_from": {"formation energy": "r²SCAN+SOC in our DFT code"}, "values": {"formation energy": -0.22}, "vCPU_hours": 0.51, "longest_run": "Our DFT code, r²SCAN+SOC single point with density of states (52 atoms, 80 k-points, 640-point k-mesh for the density of states): 1.9 min on 16 vCPUs (Intel Xeon)"}]}, "without_a_value": [{"methods": ["PBE+U in our DFT code"], "why": "Our set-up doesn't run it: PBE+U's Hubbard U and elements' energies were fitted to oxides, and don't hold in an alloy."}, {"methods": ["OFR2 in VASP"], "why": "Our set-up doesn't run it."}], "notes_on_the_results": {"notes": ["The starting structure is a guess, made by ordering the partly filled sites of the structure that Lech et al. measured in 2015, with 52 atoms in the primitive cell."]}}